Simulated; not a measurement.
{"formula": "ScZrRhZn", "space_group": "F-43m", "property": "Bader charges", "method": {"name": "r²SCAN, with Bader's analysis of the density", "program": "our DFT code", "known_error": "In our tests on over 100 crystals, our DFT code's and VASP's mean charges of an element differed by 0.01 e in the median, and by about 0.3 e at most, in perchlorates, where our DFT code's match a calculation with all the electrons."}, "notes": ["A Bader charge is not an oxidation state: in a salt it's usually smaller, and in an alloy it also counts how the atoms share the space.", "Our own script averages the atoms' charges, and gives any maximum of the density on a bond between two like atoms of a non-metal or metalloid to those atoms.", "Electrons between the atoms, as in an electride, count as an atom's unless the density has a maximum there."], "values": {"mean_charges_e": {"Sc": 1.56, "Zr": 1.43, "Rh": -2.1, "Zn": -0.89}, "mean_basin_volumes_Å3": {"Sc": 10.8, "Zr": 15.0, "Rh": 26.3, "Zn": 19.0}}, "structure": {"cell": {"a": 6.581}, "sites": [["Sc", "4a", 0, 0, 0], ["Zr", "4b", 0.5, 0.5, 0.5], ["Rh", "4c", 0.25, 0.25, 0.25], ["Zn", "4d", 0.75, 0.75, 0.75]], "relaxed_in": "r²SCAN", "starting_structure": "a calculated one from the Alexandria database"}, "ground_state": {"method": "r²SCAN", "program": "our DFT code", "energy_above_hull_meV_per_atom": 91, "magnetic_order": "none"}, "run_times": {"this_property": ["Our DFT code, r²SCAN single point with Bader charges (4 atoms, 14×14×14 k-mesh): 12 s on 4 vCPUs (Intel Xeon)."]}}